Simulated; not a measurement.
{"formula": "Mg2Pd3Al9", "space_group": "C2/c", "property": "Bader charges", "method": {"name": "r²SCAN, with Bader's analysis of the density", "program": "our DFT code", "known_error": "In our tests on over 100 crystals, our DFT code's and VASP's mean charges of an element differed by 0.01 e in the median, and by about 0.3 e at most, in perchlorates, where our DFT code's match a calculation with all the electrons."}, "notes": ["Sites are numbered by element in the order of the structure's list, and are given only where an element's atoms differ by 0.05 e or more.", "A Bader charge is not an oxidation state: in a salt it's usually smaller, and in an alloy it also counts how the atoms share the space.", "Our own script averages the atoms' charges, and gives any maximum of the density on a bond between two like atoms of a non-metal or metalloid to those atoms.", "Electrons between the atoms, as in an electride, count as an atom's unless the density has a maximum there."], "values": {"mean_charges_e": {"Mg": 1.6, "Pd": -3.77, "Al": 0.9}, "charges_of_unlike_sites_e": {"Pd1": -3.69, "Pd2": -3.81, "Al1": 0.73, "Al2": 0.96, "Al3": 0.68, "Al4": 1.05, "Al5": 1.01}, "mean_basin_volumes_Å3": {"Mg": 6.5, "Pd": 33.9, "Al": 12.7}}, "structure": {"cell": {"a": 13.194, "b": 7.39, "c": 10.412, "beta": 115.51}, "sites": [["Mg", "8f", 0.1773, 0.0711, 0.2471], ["Pd", "4c", 0.25, 0.25, 0], ["Pd", "8f", 0.0891, 0.2452, 0.51], ["Al", "4e", 0, 0.3476, 0.25], ["Al", "8f", 0.0555, 0.0751, 0.9149], ["Al", "8f", 0.1016, 0.3214, 0.7504], ["Al", "8f", 0.1036, 0.4076, 0.0645], ["Al", "8f", 0.2228, 0.4108, 0.4248]], "relaxed_in": "r²SCAN", "starting_structure": "a calculated one from the Alexandria database"}, "ground_state": {"method": "r²SCAN", "program": "our DFT code", "energy_above_hull_meV_per_atom": 17, "magnetic_order": "none"}, "run_times": {"this_property": ["Our DFT code, r²SCAN single point with Bader charges (28 atoms, 192 k-points): 64 s on 16 vCPUs (AMD EPYC)."]}}